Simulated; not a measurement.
{"formula": "Cd2ZnSe3", "space_group": "Imm2", "property": "point defect", "of": {"defect": "Se on Zn's site"}, "method": {"name": "DD-RSH-CAM supercell at one k-point, with the atoms held where r²SCAN+rVV10 left them after a search in PBEsol, and corrected for its size", "program": "VASP 6.6.1, with our DFT code for the band gap and the permittivities, and pydefect 0.10.1 for the correction", "known_error": "This sort of defect wasn't checked systematically, but donors' levels deeper than 0.1 eV were 0.4 eV from measured ones on average, and anion vacancies' 0.2 eV."}, "notes": ["Charges from +4 to −2 were calculated, in a supercell of 48 atoms whose images lie 10.3 Å apart. There, at one mean-value k-point, away from Γ, VASP relaxed 29 defect structures with PBEsol, and then, with r²SCAN+rVV10, the best at each charge that the defect held. A relaxation stops, often at its first step in the second functional, once it is predicted to gain under 4 meV more in the first or 8 meV in the second, and that gain is counted. One that runs out of steps may have up to 50 meV left. The size correction (after Kumagai and Oba) uses a static permittivity of 9.7 to 9.9 by axis.", "Only the nearest neighbours are listed, so longer bonds may be left out.", "The remaining notes are on the crystal's structure and ground state.", "The gap in r²SCAN+rVV10 is typically 20 to 30% too narrow, by our tests."], "caution": "Some of these results are doubtful; see the notes after them.", "structure": {"cell": {"a": 4.179, "b": 12.61, "c": 5.976}, "sites": [["Cd", "4d", 0, 0.3367, 0], ["Zn", "2a", 0, 0, 0.0014], ["Se", "2b", 0, 0.5, 0.7237], ["Se", "4d", 0, 0.1586, 0.7676]], "relaxed_in": "r²SCAN+rVV10", "starting_structure": "a calculated one from the Alexandria database"}, "values": {"host_band_gap_eV": 2.23, "stable_charges": [2, 1, 0, -1, -2], "transition_levels": [{"charges": "+2/+1", "above_valence_band_eV": 0.5, "below_conduction_band_eV": 1.73}, {"charges": "+1/0", "above_valence_band_eV": 0.8, "below_conduction_band_eV": 1.43}, {"charges": "0/-1", "above_valence_band_eV": 2.01, "below_conduction_band_eV": 0.22}, {"charges": "-1/-2", "above_valence_band_eV": 2.02, "below_conduction_band_eV": 0.21}]}, "ground_state": {"method": "r²SCAN+rVV10", "program": "our DFT code", "energy_above_hull_meV_per_atom": 8, "magnetic_order": "none"}, "notes_on_the_results": {"notes": ["VASP then ran DD-RSH-CAM on five of the defect's structures and on the perfect cell, with the atoms held. Those are the states that were stable in r²SCAN or might become so, and the hybrid hasn't tested any other charge. The valence-band top is the perfect cell's highest level, moved by r²SCAN's step from its k-point to the true top, and the gap of 2.2 eV is DD-RSH-CAM's by our DFT code. DD-RSH-CAM's share of exact exchange falls from 100% at short range to 15% at long range, which is the inverse of the crystal's electronic permittivity, and is half way between at 0.4 Å.", "As the Fermi level rises through the gap, the defect's charge goes from +2 to +1, then 0, then −1, then −2. (+2/+1) lies 0.50 eV above the valence-band top and 1.73 eV below the conduction-band bottom. (+1/0) lies 0.80 eV above the valence-band top and 1.43 eV below the conduction-band bottom. (0/−1) lies 2.01 eV above the valence-band top and 0.22 eV below the conduction-band bottom. (−1/−2) lies 2.02 eV above the valence-band top and 0.21 eV below the conduction-band bottom.", "Counting from the valence-band top, the study from r²SCAN+rVV10's energies, in HSE06's gap of 1.7 eV, has (+2/+1) at 0.22 eV; (+1/0) at 0.50 eV; (0/−2) at 1.56 eV. That puts (+2/+1) 1.49 eV, (+1/0) 1.21 eV and (0/−2) 0.15 eV below HSE06's conduction-band bottom.", "At a charge of +2, it has 4 Se at 2.48 to 2.67 Å, where Zn had 4 Se at 2.44 to 2.48 Å. At a charge of +1, with one unpaired electron and 76% of the atoms' spin on two Se, it has 3 Se at 2.51 to 2.62 Å, where Zn had 4 Se at 2.44 to 2.48 Å (of which 1 Se is now 3.08 Å away), and lies 0.5 Å off the site. At a charge of 0, it has 3 Se at 2.55 to 2.58 Å, where Zn had 4 Se at 2.44 to 2.48 Å (of which 1 Se is now 3.38 Å away), and lies 0.9 Å off the site. At a charge of −1, with one unpaired electron and 64% of the atoms' spin on one Se, it has 3 Se at 2.47 to 3.00 Å, where Zn had 4 Se at 2.44 to 2.48 Å (of which 1 Se is now 3.37 Å away), and lies 1.3 Å off the site, and one Se atom has moved 0.8 Å away from the defect's site. At a charge of −2, it has 1 Se at 2.44 Å and 2 Cd at 2.74 Å, where Zn had 4 Se at 2.44 to 2.48 Å (of which 3 Se are now 3.09 to 3.51 Å away), and lies 1.8 Å off the site, and one Se atom has moved 1.4 Å away from the defect's site.", "At a charge of +2, DD-RSH-CAM leaves a force of 0.8 eV/Å, net of any in the perfect cell, on an atom, so that state might gain up to some tenths of an eV by relaxing.", "That near the conduction-band bottom, and at so high a charge, (−1/−2) may not lie in the gap at all, given the error of the correction for the cell's size.", "The charge −1 is stable by only 0.01 eV, which is within this method's error, so it may not be stable at all."]}, "run_times": {"this_property": ["Our DFT code, r²SCAN DFPT permittivity and Born charges with their ground state (6 atoms, 144 k-points, 576-point k-mesh for the density and further k-points of its own for the field's response): 4.2 min on 4 vCPUs (Intel Xeon 6975P-C).", "Our DFT code, RPA@r²SCAN dielectric matrix at one q-point with its ground state (6 atoms, 9 k-points, 657 empty bands, 150 eV screening cutoff): 24 s on 16 vCPUs (AMD EPYC).", "Our DFT code, DD-RSH-CAM single point (6 atoms, 135 k-points): 81 s on 16 vCPUs (AMD EPYC).", "Our DFT code, r²SCAN single point, 2 runs (6 atoms): 7 s (64 k-points) and 7 s (243 k-points) on 4 vCPUs.", "Our DFT code, r²SCAN single point with band energies (6 atoms, 64 k-points, bands at 78 k-points): 6 s on 16 vCPUs (AMD EPYC).", "Our DFT code, r²SCAN single point with band energies, 2 runs (6 atoms, bands at 4 k-points): 8 s (64 k-points) and 11 s (135 k-points) on 4 vCPUs.", "Our DFT code, HSE06 single point (6 atoms, 135 k-points): 52 s on 16 vCPUs (AMD EPYC).", "Our DFT code, r²SCAN DFPT Γ-point phonons, permittivity and Born charges with their ground state (6 atoms, 144 k-points, 576-point k-mesh for the density and further k-points of its own for the field's response): 87 s on 16 vCPUs (AMD EPYC).", "pydefect, finite-size charge corrections, 31 runs: 2 to 4 s each on 4 vCPUs, summing to 80 s.", "Its runs, timed or not, include those on the perfect crystal, and the semilocal search for the defect's structures."]}}